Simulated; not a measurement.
{"material": "Nb₅Si₃ on 3C-SiC(001)", "family": "contacts to silicon carbide", "design": {"semiconductor": "3C-SiC", "face": "(001)", "contact": "Nb5Si3"}, "name": "Nb₅Si₃ on 3C-SiC(001)", "semiconductor": "3C-SiC", "semiconductor_face": "(001)", "contact": "Nb5Si3", "contact_structure": "relaxed from COD 1528784", "contact_space_group": "I4/mcm", "spin": "none, so any magnetic order is left out", "terminating_element": null, "segregated_element": null, "method": "Periodic cells of alternating semiconductor and contact, each with two interfaces and its own orientation of the contact, which takes the strain. The learned potential PET-MAD chose each cell's endings and arrangement. Our DFT code then relaxed all but the semiconductor's middle in r²SCAN (PAW, 480 eV). A barrier joins r²SCAN's Fermi level to the bulk's HSE06 band edges through the electrostatic potential in that middle, with spin–orbit coupling in the valence edge. It and the interface energy are means of the cell's two interfaces. The interface energy is against the bulk semiconductor and the strained contact, whose strain energy is the learned potential's, at the chemical potentials given, which are in the middle of any range that is left free, and against the pure element for any added atoms. That with no reservoir has each cell at the potentials that favour it least, of those that the two crystals allow. A relaxation has settled once its forces are under 0.12 eV/Å and the next step promises under 0.03 eV, or once they are under 0.35 eV/Å and two steps have gained under 0.03 eV.", "check_against_measurements": {"summary": "This method failed its comparison with measurements on such contacts. Against 8 published barriers of cleanly laid or reacted contacts on bare 6H-SiC, it was 0.39 eV off (root mean square), and 0.18 eV too high on average. Seven more, on oxygen-covered 3C-SiC, were 0.71 eV too low. Over all 15, the difference between two contacts was 0.51 eV off, which is worse than the 0.41 eV of predicting none, and had the right sign in only 12 of 23 pairs that differ by 0.2 eV or more. Most compounds, and interface energies, are unchecked. The calculated gaps are 0.11 to 0.14 eV under the measured ones in Hara's thesis (Kyoto University). So these values are this method's, and aren't known to be a real contact's.", "properties": {}}, "notes": ["with one cell, the barrier is that of the arrangement found, and another search could give a different one", "every interface is clean and at 0 K; the search lets the outer 3 to 4 Å of each crystal mix, which for a reactive metal can take up most or all of the contact, as that may be only 11 Å thick", "the search is short and can miss the lowest arrangement, and the barriers have no image lowering or band bending", "the k-mesh is shifted to leave out the zone's centre, so states at a band's very edge aren't sampled; a negative barrier means that the Fermi level lies in the band, and its size is rough", "VASP supplied the band edges' small steps from the k-mesh to the true extrema, and the spin–orbit shift"], "electron_barrier_eV": 0.46, "hole_barrier_eV": 1.77, "hse06_band_gap_eV": 2.22, "interface_energy_J_per_m2": 1.59, "interface_energy_with_no_reservoir_J_per_m2": 2.01, "values_are": "means over the cells", "cells_without_a_result": 0, "barrier_standard_error_eV": 0.27, "barrier_standard_error_is": "from the 0.27 eV by which such a contact's cells usually scatter", "chemical_potentials_against_the_elements_eV": {"Si": -0.36, "C": -0.36, "Nb": -0.97}, "cells": [{"contact_face": "(001)", "contact_strains_percent": [4.5, 4.5], "area_angstrom2": 47.4, "formula": "C45Nb20Si64", "electron_barrier_eV": 0.46, "hole_barrier_eV": 1.77, "interface_energy_J_per_m2": 1.59, "k_mesh": [4, 4, 1], "largest_force_eV_per_angstrom": 0.117, "relaxation_settled": true, "thickest_mixed_layer_angstrom": 0.0, "contact_atoms": 34, "contact_atoms_over_3.6_angstrom_from_the_semiconductors": 22, "structure_from_the_learned_potential": {"lattice_angstrom": [[3.079, 6.157, 0.0], [-6.157, 3.079, 0.0], [-1.535, 1.53, 33.689]], "species": ["Nb", "Nb", "Si", "Si", "Si", "Si", "Nb", "Nb", "Nb", "Nb", "Si", "Si", "Si", "Si", "Si", "Si", "Si", "C", "C", "C", "C", "C", "Si", "Si", "Si", "Si", "Si", "C", "C", "C", "C", "C", "Si", "Si", "Si", "Si", "Si", "C", "C", "C", "C", "C", "Si", "Si", "Si", "Si", "Si", "C", "C", "C", "C", "C", "Si", "Si", "Si", "Si", "Si", "C", "C", "C", "C", "C", "Si", "Si", "Si", "Si", "Si", "C", "C", "C", "C", "C", "Si", "Si", "Si", "Si", "Si", "C", "C", "C", "C", "C", "Si", "Si", "Si", "Si", "Si", "C", "C", "C", "C", "C", "Si", "Si", "Si", "Si", "Si", "C", "C", "C", "C", "C", "Si", "Si", "Si", "Si", "Si", "Si", "Si", "Nb", "Nb", "Nb", "Nb", "Si", "Si", "Si", "Si", "Nb", "Nb", "Nb", "Nb", "Nb", "Nb", "Si", "Si", "Nb", "Nb", "Nb", "Nb"], "cartesian_positions_angstrom": [[-1.541, 3.082, -14.662], [-3.084, 7.701, -14.524], [1.178, 6.545, -14.476], [-1.185, 5.777, -14.472], [1.148, 2.716, -14.457], [-4.23, 3.445, -14.457], [0.468, 4.611, -12.732], [-0.462, 7.714, -12.731], [-3.05, 5.072, -12.689], [-0.029, 1.092, -12.688], [-1.534, 3.083, -12.149], [-3.077, 7.694, -11.909], [-4.616, 4.622, -10.464], [-1.496, 4.712, -10.409], [-1.595, 1.459, -10.407], [-1.359, 7.717, -10.282], [1.36, 4.608, -10.282], [-1.541, 3.085, -9.324], [-4.59, 3.12, -9.27], [1.51, 3.047, -9.271], [-1.521, 6.178, -9.225], [1.518, 6.147, -9.226], [-0.02, 3.061, -8.188], [-3.06, 3.106, -8.186], [-3.096, 6.157, -8.185], [-6.142, 3.087, -8.186], [-0.001, 6.161, -8.121], [-3.079, 7.7, -7.1], [-3.073, 4.628, -7.083], [-0.007, 1.537, -7.084], [-3.076, 1.562, -7.077], [-0.005, 4.602, -7.077], [-4.618, 4.62, -5.995], [1.541, 4.614, -5.994], [-1.543, 7.705, -5.993], [-1.539, 1.542, -5.985], [-1.541, 4.62, -5.985], [-4.62, 3.083, -4.902], [1.541, 3.078, -4.902], [1.538, 6.155, -4.902], [-1.54, 3.08, -4.897], [-1.539, 6.163, -4.902], [0.0, 6.157, -3.81], [-3.079, 3.079, -3.81], [-3.079, 6.157, -3.81], [0.0, 0.0, -3.81], [0.0, 3.079, -3.81], [-3.079, 1.539, -2.721], [-3.079, 4.618, -2.721], [-3.079, 7.696, -2.721], [0.0, 1.539, -2.721], [0.0, 4.618, -2.721], [1.539, 4.618, -1.633], [-1.539, 1.539, -1.633], [-1.539, 4.618, -1.633], [-1.539, 7.696, -1.633], [-4.618, 4.618, -1.633], [1.539, 6.157, -0.544], [-1.539, 3.079, -0.544], [-1.539, 6.157, -0.544], [-4.618, 3.079, -0.544], [1.539, 3.079, -0.544], [-3.079, 6.157, 0.544], [0.0, 0.0, 0.544], [0.0, 3.079, 0.544], [0.0, 6.157, 0.544], [-3.079, 3.079, 0.544], [-3.079, 7.696, 1.633], [0.0, 1.539, 1.633], [0.0, 4.618, 1.633], [-3.079, 1.539, 1.633], [-3.079, 4.618, 1.633], [-1.539, 4.618, 2.721], [-1.539, 7.696, 2.721], [-4.618, 4.618, 2.721], [1.539, 4.618, 2.721], [-1.539, 1.539, 2.721], [-1.539, 6.157, 3.81], [-4.618, 3.079, 3.81], [1.539, 3.079, 3.81], [1.539, 6.157, 3.81], [-1.539, 3.079, 3.81], [0.0, 3.077, 4.903], [0.001, 6.154, 4.896], [-3.074, 3.08, 4.902], [-3.082, 6.153, 4.902], [-0.0, -0.001, 4.896], [-3.06, 1.535, 5.986], [-3.097, 7.698, 5.987], [0.006, 1.531, 5.993], [-0.006, 4.621, 5.994], [-3.079, 4.616, 6.008], [-1.539, 7.694, 7.032], [-4.622, 4.63, 7.095], [-1.534, 4.6, 7.095], [-1.517, 1.519, 7.098], [1.517, 4.634, 7.1], [-4.602, 3.056, 8.136], [-1.555, 6.174, 8.137], [-1.503, 3.049, 8.182], [1.502, 3.101, 8.182], [1.538, 6.155, 8.234], [-3.064, 2.892, 9.191], [-3.094, 6.331, 9.192], [-6.072, 3.022, 9.316], [-0.086, 6.222, 9.322], [-0.001, 3.072, 9.374], [-3.075, 4.61, 10.816], [1.545, 6.15, 11.062], [0.455, 1.507, 11.6], [-0.448, 4.641, 11.598], [-3.061, 1.994, 11.64], [-3.087, 7.225, 11.642], [1.173, 3.462, 13.368], [-1.174, 2.683, 13.369], [-4.999, 2.711, 13.385], [-1.156, 6.508, 13.386], [-3.079, 4.612, 13.434], [1.54, 6.15, 13.571], [0.522, 1.534, 15.11], [-3.081, 7.175, 15.121], [-3.072, 2.05, 15.12], [-0.516, 4.61, 15.112], [1.539, 6.152, 16.323], [-3.079, 4.612, 16.278], [-1.532, 2.558, 17.486], [-1.021, 6.15, 17.477], [1.541, 3.59, 17.489], [-5.132, 3.077, 17.48]]}, "structure_relaxed_in_r2scan": {"lattice_angstrom": [[3.079, 6.157, 0.0], [-6.157, 3.079, 0.0], [-1.537, 1.531, 33.671]], "species": ["Nb", "Nb", "Si", "Si", "Si", "Si", "Nb", "Nb", "Nb", "Nb", "Si", "Si", "Si", "Si", "Si", "Si", "Si", "C", "C", "C", "C", "C", "Si", "Si", "Si", "Si", "Si", "C", "C", "C", "C", "C", "Si", "Si", "Si", "Si", "Si", "C", "C", "C", "C", "C", "Si", "Si", "Si", "Si", "Si", "C", "C", "C", "C", "C", "Si", "Si", "Si", "Si", "Si", "C", "C", "C", "C", "C", "Si", "Si", "Si", "Si", "Si", "C", "C", "C", "C", "C", "Si", "Si", "Si", "Si", "Si", "C", "C", "C", "C", "C", "Si", "Si", "Si", "Si", "Si", "C", "C", "C", "C", "C", "Si", "Si", "Si", "Si", "Si", "C", "C", "C", "C", "C", "Si", "Si", "Si", "Si", "Si", "Si", "Si", "Nb", "Nb", "Nb", "Nb", "Si", "Si", "Si", "Si", "Nb", "Nb", "Nb", "Nb", "Nb", "Nb", "Si", "Si", "Nb", "Nb", "Nb", "Nb"], "cartesian_positions_angstrom": [[-1.538, 3.082, -14.658], [-3.076, 7.7, -14.482], [1.172, 6.538, -14.485], [-1.168, 5.783, -14.486], [1.15, 2.711, -14.435], [-4.225, 3.454, -14.434], [0.482, 4.615, -12.754], [-0.478, 7.706, -12.753], [-3.001, 5.077, -12.697], [-0.075, 1.087, -12.697], [-1.538, 3.082, -12.18], [-3.078, 7.698, -11.89], [-4.618, 4.62, -10.48], [-1.54, 4.704, -10.396], [-1.548, 1.458, -10.397], [-1.347, 7.707, -10.277], [1.347, 4.613, -10.278], [-1.541, 3.081, -9.305], [-4.591, 3.111, -9.268], [1.511, 3.051, -9.269], [-1.518, 6.176, -9.217], [1.517, 6.144, -9.217], [-0.015, 3.061, -8.178], [-3.065, 3.1, -8.178], [-3.095, 6.158, -8.18], [-6.142, 3.082, -8.18], [-0.0, 6.159, -8.115], [-3.079, 7.698, -7.091], [-3.074, 4.626, -7.08], [-0.004, 1.535, -7.08], [-3.073, 1.558, -7.07], [-0.006, 4.603, -7.07], [-4.618, 4.619, -5.994], [1.54, 4.614, -5.991], [-1.54, 7.702, -5.991], [-1.536, 1.54, -5.984], [-1.542, 4.618, -5.984], [-4.62, 3.081, -4.9], [1.541, 3.078, -4.9], [1.539, 6.154, -4.9], [-1.539, 3.079, -4.896], [-1.539, 6.161, -4.9], [0.0, 6.157, -3.81], [-3.079, 3.079, -3.81], [-3.079, 6.157, -3.81], [0.0, 0.0, -3.81], [0.0, 3.079, -3.81], [-3.079, 1.539, -2.721], [-3.079, 4.618, -2.721], [-3.079, 7.696, -2.721], [0.0, 1.539, -2.721], [0.0, 4.618, -2.721], [1.539, 4.618, -1.633], [-1.539, 1.539, -1.633], [-1.539, 4.618, -1.633], [-1.539, 7.696, -1.633], [-4.618, 4.618, -1.633], [1.539, 6.157, -0.544], [-1.539, 3.079, -0.544], [-1.539, 6.157, -0.544], [-4.618, 3.079, -0.544], [1.539, 3.079, -0.544], [-3.079, 6.157, 0.544], [0.0, 0.0, 0.544], [0.0, 3.079, 0.544], [0.0, 6.157, 0.544], [-3.079, 3.079, 0.544], [-3.079, 7.696, 1.633], [0.0, 1.539, 1.633], [0.0, 4.618, 1.633], [-3.079, 1.539, 1.633], [-3.079, 4.618, 1.633], [-1.539, 4.618, 2.721], [-1.539, 7.696, 2.721], [-4.618, 4.618, 2.721], [1.539, 4.618, 2.721], [-1.539, 1.539, 2.721], [-1.539, 6.157, 3.81], [-4.618, 3.079, 3.81], [1.539, 3.079, 3.81], [1.539, 6.157, 3.81], [-1.539, 3.079, 3.81], [0.0, 3.079, 4.904], [0.001, 6.154, 4.896], [-3.076, 3.08, 4.901], [-3.082, 6.157, 4.902], [-0.001, 0.004, 4.896], [-3.062, 1.534, 5.981], [-3.096, 7.702, 5.982], [0.007, 1.536, 5.992], [-0.006, 4.621, 5.993], [-3.078, 4.618, 6.002], [-1.54, 7.697, 7.025], [-4.618, 4.635, 7.091], [-1.538, 4.602, 7.093], [-1.52, 1.526, 7.089], [1.52, 4.632, 7.091], [-4.602, 3.057, 8.127], [-1.554, 6.18, 8.128], [-1.51, 3.051, 8.181], [1.511, 3.106, 8.182], [1.539, 6.158, 8.217], [-3.072, 2.884, 9.188], [-3.084, 6.346, 9.19], [-6.073, 3.079, 9.307], [-0.083, 6.174, 9.31], [0.0, 3.076, 9.392], [-3.076, 4.612, 10.802], [1.542, 6.147, 11.092], [0.458, 1.458, 11.61], [-0.455, 4.688, 11.61], [-3.069, 2.011, 11.664], [-3.08, 7.211, 11.667], [1.171, 3.465, 13.346], [-1.164, 2.682, 13.346], [-4.991, 2.704, 13.398], [-1.158, 6.521, 13.398], [-3.076, 4.612, 13.395], [1.544, 6.152, 13.57], [0.521, 1.554, 15.105], [-3.071, 7.18, 15.123], [-3.08, 2.046, 15.124], [-0.513, 4.593, 15.105], [1.544, 6.152, 16.297], [-3.074, 4.614, 16.287], [-1.516, 2.556, 17.48], [-1.024, 6.157, 17.46], [1.524, 3.59, 17.479], [-5.125, 3.069, 17.46]]}}], "notes_on_the_results": {"notes": ["the search could add or remove atoms at the chemical potentials given, as if from a reservoir, and the interface energy includes what that gained; had the two crystals been their only source, with pure elements left over, the same cells would give 2.01 J/m², or less if those elements reacted in turn"]}, "run_times": ["structure search with the learned potential PET-MAD, 2 runs (122 to 129 atoms): 756 to 1,256 s each on 16 vCPUs (AMD EPYC).", "r²SCAN relaxation in our DFT code (129 atoms): 56 s on 16 vCPUs (AMD EPYC).", "r²SCAN single point in our DFT code (129 atoms): 337 s on 16 vCPUs (Intel Xeon)."]}